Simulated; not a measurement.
{"formula": "LiAgAl2Te4", "space_group": "I-4", "property": "effective masses", "method": {"name": "r²SCAN+rVV10 without spin–orbit coupling or phonons, as the bare bands' conductivity masses, averaged over each edge's carriers at 300 K", "program": "The DFT code and BoltzTraP2 26.3.1", "known_error": "In our tests against HSE06 with spin–orbit coupling, r²SCAN's mean masses were 8% off for the electrons of 12 semiconductors and 13% off for the holes of nine, which were mostly too light."}, "notes": ["A carrier's mass is the harmonic mean over directions.", "The distance to the next band is the least at one k-point, among the states within 0.1 eV of the edge.", "Spin–orbit coupling on its heavy atoms can change the masses markedly.", "The remaining notes are on the crystal's structure and ground state.", "r²SCAN+rVV10 puts Cu's and Ag's filled d levels too high, so such a compound's gap is typically 0.6 to 1.1 eV too narrow, and can close.", "With spin–orbit coupling a gap in r²SCAN+rVV10 is usually too narrow, so it needn't be nearer the real one than the gap without."], "structure": {"cell": {"a": 6.336, "c": 11.906}, "sites": [["Li", "2a", 0, 0, 0], ["Ag", "2c", 0, 0.5, 0.25], ["Al", "2b", 0, 0, 0.5], ["Al", "2d", 0, 0.5, 0.75], ["Te", "8g", 0.2316, 0.2538, 0.6228]], "relaxed_in": "r²SCAN+rVV10", "starting_structure": "a calculated one from the Open Quantum Materials Database"}, "values": {"electron_mass_mₑ": 0.3, "electron_masses_by_direction_mₑ": {"in the ab plane": 0.24, "along c": 0.64}, "electron_density_of_states_mass_mₑ": 0.33, "effective_density_of_conduction_states_at_300_K_per_cm3": 4.8e+18, "conduction_bottom_at": "Γ", "distance_to_the_next_conduction_band_eV": 0.05, "hole_mass_mₑ": 0.78, "hole_masses_by_direction_mₑ": {"in the ab plane": 0.82, "along c": 0.71}, "hole_density_of_states_mass_mₑ": 0.97, "effective_density_of_valence_states_at_300_K_per_cm3": 2.4e+19, "valence_top_at": "Γ", "distance_to_the_next_valence_band_eV": 0.05}, "ground_state": {"method": "r²SCAN+rVV10", "program": "dft", "energy_above_hull_meV_per_atom": 0, "magnetic_order": "none"}, "run_times": {"this_property": ["r²SCAN+rVV10 single point with band energies (8 atoms, 36 k-points, bands at 39 k-points): 18 s on 4 vCPUs (Intel Xeon).", "r²SCAN+rVV10 single point with band energies, 5 runs (8 atoms, 36 k-points): from 15 s (bands at 254 k-points) to 36 s (bands at 257 k-points) on 16 vCPUs (Intel Xeon), summing to 2.1 min.", "BoltzTraP2, band interpolation and Boltzmann transport (8 atoms, 7 bands, 776 irreducible k-points): 24 s on 4 vCPUs (AMD EPYC).", "Together these used 37 vCPU-minutes."]}}